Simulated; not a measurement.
{"formula": "Nb3B4", "space_group": "Immm", "property": "thermal expansion", "method": {"name": "the quasi-harmonic approximation to first order (Grüneisen's relation), by finite displacements in r²SCAN", "program": "The DFT code for the forces and stresses, with our own scripts for the phonons and their sums", "known_error": "In our test of r²SCAN on 24 metals, mostly elements, the mean coefficient near 300 K was typically 10% from the measured one, and nine in ten were within 27%, while along an axis r²SCAN and PBEsol differed by up to 7 × 10⁻⁶/K in seven metals, and by 17 in a layered one."}, "notes": ["The phonons are frozen waves at 4 special wavevectors, in supercells of up to 14 atoms, with the crystal pulled and pushed by up to 0.8%.", "The modes and the stiffness are kept as at 0 K, so above 300 K a real crystal's coefficient usually rises further than these do.", "The full quasi-harmonic approximation, which lets the crystal soften as it swells and here, as a simplification, takes each frequency as a straight line in the strain, is no surer than the first order.", "The middle third of the modes may mix unlike ones, so its mean frequency may be that of none of them.", "In our test, a finer set of wavevectors typically moved the Grüneisen parameter of a group of modes by under 0.1, but by up to 0.4, and its mean frequency by up to 6%.", "The listed modes are at the volume of 0 K, and their Grüneisen parameters are for pressure from all sides. A single mode's is less sure than a group's, above all at a low frequency.", "In a metal the axes are much less sure than their mean.", "Left out are defects, melting and other changes of phase, and any anharmonicity beyond the modes' shift with strain.", "A mean coefficient is over the directions, and at one temperature unless a range is named. The bulk moduli are Reuss's bound. Those at 0 and 300 K are the static lattice's at those temperatures' volumes, so they have only the softening that comes from swelling. The modes are grouped by frequency, and their Grüneisen parameters are weighted by heat capacity. Those, the thermal pressures and any compliances are at the volume of 0 K with zero-point motion, and the mean coefficient is the thermal pressure over three times the modulus there.", "Wavevectors q are in the reciprocal axes of the conventional cell."], "structure": {"cell": {"a": 3.145, "b": 3.302, "c": 14.096}, "sites": [["Nb", "2a", 0, 0, 0], ["Nb", "4j", 0.5, 0, 0.185], ["B", "4i", 0, 0, 0.4358], ["B", "4j", 0.5, 0, 0.3678]], "relaxed_in": "r²SCAN", "starting_structure": "a calculated one from the Materials Project"}, "values": {"mean_linear_expansion_at_300_K_1e-6_per_K": 5.3, "expansion_by_axis_at_300_K_1e-6_per_K": {"a": 3.9, "b": 7.0, "c": 5.1}, "thermal_pressure_by_axis_at_300_K_MPa_per_K": {"a": 3.9, "b": 4.8, "c": 4.4}, "compliances_at_0_K_per_TPa": {"S11": 2.03, "S22": 2.48, "S33": 2.06, "S12": -0.58, "S13": -0.29, "S23": -0.59}, "mean_linear_expansion_by_temperature_1e-6_per_K": {"100 K": 1.7, "200 K": 3.9, "300 K": 5.3, "400 K": 6.1, "500 K": 6.5, "700 K": 7.0, "1000 K": 7.3, "1300 K": 7.5}, "mean_linear_expansion_from_300_to_1000_K_1e-6_per_K": 6.8, "fully_quasi_harmonic_expansion_at_300_K_1e-6_per_K": 5.4, "electrons_part_of_expansion_1e-6_per_K": 0.1, "mean_gruneisen_parameter_at_300_K": 1.58, "mean_frequency_by_third_of_the_modes_cm-1": {"lowest": 204, "middle": 434, "highest": 644}, "gruneisen_parameter_by_third_of_the_modes": {"lowest": 1.7, "middle": 1.5, "highest": 1.5}, "part_of_mean_expansion_by_third_of_the_modes_1e-6_per_K": {"lowest": 2.4, "middle": 1.7, "highest": 1.1}, "thermal_pressure_at_300_K_MPa_per_K": 4.4, "zero_point_swelling_percent_of_volume": 0.67, "volume_at_300_K_Å3_per_atom": 10.55, "density_at_300_K_g_per_cm3": 7.24, "static_bulk_modulus_GPa": 282, "bulk_modulus_at_0_K_GPa": 276, "bulk_modulus_at_300_K_GPa": 274, "heat_capacity_at_constant_pressure_at_300_K_J_per_K_mol_atoms": 17.8, "specific_heat_at_300_K_J_per_g_K": 0.387, "electrons_part_of_heat_capacity_J_per_K_mol_atoms": 0.2, "calculated_wavevectors": [{"at": "q = (0, 0, 1)", "percent_of_zone": 25.0, "modes_as_cm-1_and_gruneisen_parameter": [[117, 1.4], [117, 1.3], [123, 1.3], [133, 1.5], [181, 1.89], [182, 1.45], [217, 1.69], [223, 1.91], [269, 1.84], [446, 1.65], [465, 1.68], [496, 1.25], [517, 1.73], [532, 1.58], [535, 1.47], [536, 1.52], [563, 1.41], [634, 1.26], [670, 1.81], [686, 1.68], [742, 1.6]]}, {"at": "q = (0, 1/2, 1/2)", "percent_of_zone": 25.0, "modes_as_cm-1_and_gruneisen_parameter": [[197, 1.89], [197, 2.34], [209, 1.7], [217, 1.52], [220, 1.41], [235, 1.56], [239, 1.74], [243, 1.5], [252, 1.74], [440, 1.5], [442, 1.78], [469, 1.27], [484, 1.8], [574, 1.5], [580, 1.42], [608, 1.2], [613, 1.13], [646, 1.22], [679, 1.72], [690, 1.72], [721, 1.64]]}, {"at": "q = (1/2, 0, 1/2)", "percent_of_zone": 25.0, "modes_as_cm-1_and_gruneisen_parameter": [[199, 1.68], [203, 2.24], [211, 1.61], [217, 1.75], [220, 1.7], [224, 1.49], [259, 1.76], [271, 1.56], [281, 1.62], [493, 1.45], [496, 1.68], [536, 1.52], [539, 1.49], [542, 1.51], [545, 1.03], [549, 1.33], [655, 1.3], [657, 1.61], [658, 1.37], [708, 1.47], [733, 1.75]]}, {"at": "q = (1/2, 1/2, 0)", "percent_of_zone": 25.0, "modes_as_cm-1_and_gruneisen_parameter": [[192, 2.45], [231, 1.64], [237, 1.68], [240, 1.47], [240, 1.5], [241, 1.56], [255, 1.36], [266, 1.55], [268, 1.54], [480, 1.44], [516, 1.06], [532, 1.44], [570, 1.42], [571, 1.41], [579, 1.38], [611, 1.83], [611, 1.15], [633, 1.34], [674, 1.57], [678, 1.36], [729, 1.76]]}]}, "measured": ["Measured: density 7.28 g/cm³ (orthorhombic, theoretical density from lattice).", "Measured: density 7.3 g/cm³.", "Measured: density 7.277 g/cm³ (X-ray density).", "Measured: linear thermal expansion coefficient 9.9 10⁻⁶/K (300 to 1300 K).", "Measured: volume 10.97 Å³/atom (diffraction)."], "ground_state": {"method": "r²SCAN", "program": "dft", "energy_above_hull_meV_per_atom": 0, "magnetic_order": "none"}, "notes_on_the_results": {"notes": ["The wavevectors were chosen by the learned potentials PET-OMAD and PET-MAD, which give 7.4 and 4.7 × 10⁻⁶/K for the mean coefficient, on structures that the potentials relaxed and DFT didn't. In our tests such a set typically missed a denser one's mean coefficient by 1%, and one time in ten by 4%, and an axis by three times as much.", "No mode at these wavevectors has a negative Grüneisen parameter.", "In DFT the crystal has no imaginary mode at the wavevectors that were calculated for these numbers, near the volume that zero-point motion gives it. The electrons are smeared by 0.25 eV, which can hide an instability that comes from states near the Fermi level. The crystal is stable throughout the zone in the learned potentials PET-OMAD, PET-MAD and PET-OMat, on structures that the potentials relaxed and DFT didn't.", "A separate calculation of its harmonic spectrum, by frozen waves, found no imaginary mode at its own wavevectors."]}, "run_times": {"this_property": ["The learned potential PET-OMAD, relaxation, and quasi-harmonic phonons in supercells (7-atom unit cell): 90 s on 4 vCPUs (Intel Xeon).", "The learned potential PET-MAD, relaxation, and quasi-harmonic phonons in supercells (7-atom unit cell): 2.1 min on 4 vCPUs (Intel Xeon).", "The learned potential PET-OMat, relaxation, and quasi-harmonic phonons in supercells (7-atom unit cell): 93 s on 4 vCPUs (Intel Xeon).", "r²SCAN single point, 22 runs (7 atoms, 1,296 k-points): 16 to 19 s each on 4 vCPUs (AMD EPYC), summing to 6.5 min.", "r²SCAN single point, 156 runs (14 atoms): from 8 s (180 k-points) to 22 s (192 k-points) on 16 vCPUs, summing to 29 min.", "Together these used 8.5 vCPU-hours."]}}